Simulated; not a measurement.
{"material": "Fm-3m ThSe(100) on Fddd TiSi₂(010)", "family": "joints between two conductors", "design": {"substrate": "TiSi2", "film": "ThSe", "fit": 1}, "method": "One abrupt interface between two stoichiometric slabs in vacuum, at 0 K, with the film strained to the substrate. Indices are on the axes of each space group's standard setting. Each crystal was relaxed beforehand in r²SCAN+rVV10 in VASP. The learned potential PET-MAD ranked its faces and endings, and with D3 chose the arrangement, and but for magnetic metals and some other magnets set the film's thinning and inner displacements and each slab's far face, which DFT holds as they are. r²SCAN+rVV10 in our DFT code (PAW, 480 eV, dipole correction) relaxed up to 6 Å on each side of the interface, and the same atoms of each slab alone, for up to three pairs of endings. The values are those of the pair with the highest work of separation less the cost of its two cuts, which is the potential's less what the bare slabs gain in DFT.", "check_against_measurements": {"summary": "The works were compared with published values for 30 pairs. The 6 pairs of solid elements, whose values rest on estimated surface energies, were 0.27 J/m² off (root mean square), but the 24 of a metal on a carbide, nitride or boride, mostly measured as liquid drops and then raised by 28% (the median by which the solid metals' calculated surface energies exceed their liquids' measured surface tensions), were 1.3 J/m² too high on average, and their differences hardly beat predicting none (1.15 against 1.26 J/m²). The work functions of 41 faces, nearly all of elements, were 0.31 eV off, and 0.11 eV too low on average. Works between other compounds, and the distance, are unchecked. About a fifth of the library was added after this comparison: most of its magnets, ordered alloys and semimetals, every crystal of over 24 atoms, and those with Pr, Nd or a noble gas.", "properties": {"work of separation": {"bar": "missed, with an error in a change of 1.18 J/m², against a bar of 0.45 and 1.44 for predicting no change", "least_change_taken_as_resolved": "1.45 J/m²"}, "contact potential": {"bar": "missed, with an error in a change of 0.41 eV, against a bar of 0.30 and 0.82 for predicting no change", "least_change_taken_as_resolved": "0.45 eV"}}}, "warnings": ["Nothing tests how far the two crystals would react in time, or whether this interface could be grown. Other faces, endings or oxygen contents can give very different values."], "caution": "Some of these results are doubtful; see the notes after them.", "substrate": {"formula": "TiSi2", "space_group": "Fddd", "lattice_lengths_A": [4.777, 8.226, 8.508], "face": "(010)", "cells_in_the_ending": 1, "outer_planes_before_relaxing": "Si, Ti at 0.7 Å, Si at 1.4 Å, Si at 2.1 Å", "on_the_relaxed_bare_face": "each element's outermost atom lies at a depth of 0.0 Å for Si and 0.6 Å for Ti", "bare_work_function_eV": 4.39}, "film": {"formula": "ThSe", "space_group": "Fm-3m", "lattice_lengths_A": [5.926, 5.926, 5.926], "face": "(100)", "cells_in_the_ending": 1, "outer_planes_before_relaxing": "ThSe, ThSe at 3.0 Å", "on_the_relaxed_bare_face": "each element's outermost atom lies at a depth of 0.0 Å for Se and 0.7 Å for Th", "note": "The lattice lengths are the unstrained crystal's, and the bare levels the strained film's.", "bare_work_function_eV": 2.79}, "fit": "6 cells of ThSe(100) on 5 of TiSi₂(010), with [01-1] along [30-1], in 101.6 Å² and 138 atoms; the film is strained by −0.1% and −3.5% in the plane and +0.9% along its normal", "values": {"work_of_separation_J_per_m2": 1.58, "shortest_distance_across_A": 2.83, "contact_potential_eV": -1.6}, "standard_errors": {}, "definitions": {"work_of_separation_J_per_m2": "The energy to part the interface into two relaxed slabs, with the film still strained.", "shortest_distance_across_A": "The shortest distance between an atom of the substrate and one of the film.", "contact_potential_eV": "The film's work function less the substrate's, on the bare faces that join."}, "search": ["the learned potential PET-MAD, with D3's dispersion, relaxed 32 placings, and has a work of separation of 1.82 J/m² for this one", "TiSi₂ ends, before relaxing and in one cell of its face, in Si, Ti at 0.7 Å, Si at 1.4 Å, Si at 2.1 Å", "ThSe ends, before relaxing and in one cell of its face, in ThSe, ThSe at 3.0 Å"], "other_endings": [], "bonding": "shortest distance across 2.83 Å (Se–Si, the film's atom first); contacts within 1.17 times their covalent radii and 0.7 Å of both atoms' shortest: Th–Si 22.6 per nm² at 2.91–3.55 Å, Se–Ti 2.0 per nm² at 2.91–3.22 Å, Th–Ti 7.9 per nm² at 3.09–3.60 Å", "structure": {"cell_A": [[7.166, 4.254, 0.0], [-9.554, 8.508, 0.0], [0.0, 0.0, 38.4]], "symbols": "Si Ti Si Si Ti Si Si Ti Si Si Ti Si Si Ti Si Si Ti Si Si Ti Si Si Ti Si Si Ti Si Si Ti Si Si Ti Si Si Ti Si Si Ti Si Si Ti Si Si Ti Si Si Ti Si Si Ti Si Si Ti Si Si Ti Si Si Ti Si Si Ti Si Si Ti Si Si Ti Si Si Ti Si Si Ti Si Si Ti Si Si Ti Si Si Ti Si Si Ti Si Si Ti Si Th Se Th Se Th Se Th Se Th Se Th Se Th Se Th Se Th Se Th Se Th Se Th Se Th Se Th Se Th Se Th Se Th Se Th Se Th Se Th Se Th Se Th Se Th Se Th Se", "substrate_atoms": 90, "positions_from_the_learned_potential_A": [[-1.2, 10.62, 7.57], [-4.77, 8.51, 8.11], [-3.58, 10.64, 8.85], [-2.39, 8.51, 9.25], [-1.2, 10.64, 10.18], [-4.78, 8.51, 10.86], [-3.59, 10.63, 11.42], [-2.39, 8.51, 12.15], [-1.19, 10.64, 12.88], [-4.78, 8.51, 13.5], [-3.58, 10.64, 14.2], [-2.39, 8.51, 14.84], [-1.19, 10.63, 15.53], [-4.8, 8.51, 16.33], [-5.98, 6.37, 17.15], [-2.38, 8.48, 17.24], [-1.37, 10.53, 18.38], [-4.02, 9.2, 18.89], [1.18, 6.37, 7.57], [-2.38, 4.25, 8.11], [-1.19, 6.38, 8.85], [0.0, 4.25, 9.25], [1.19, 6.38, 10.18], [-2.39, 4.26, 10.86], [-1.2, 6.38, 11.42], [0.0, 4.26, 12.15], [1.19, 6.38, 12.88], [-2.39, 4.25, 13.5], [-1.2, 6.38, 14.21], [0.0, 4.24, 14.95], [1.19, 6.38, 15.45], [-2.39, 4.25, 16.14], [3.63, 6.41, 17.21], [0.07, 4.21, 17.67], [1.22, 6.37, 18.06], [-2.29, 4.3, 18.58], [-3.59, 6.37, 7.57], [0.01, 8.51, 8.11], [-5.97, 6.38, 8.85], [-4.78, 4.25, 9.25], [-3.59, 6.38, 10.18], [-0.0, 8.51, 10.86], [-5.98, 6.38, 11.42], [-4.78, 4.26, 12.15], [-3.58, 6.38, 12.88], [0.0, 8.51, 13.5], [-5.97, 6.38, 14.28], [-4.78, 4.26, 14.97], [-3.6, 6.39, 15.55], [0.01, 8.5, 16.3], [-1.17, 6.28, 17.01], [-4.78, 4.33, 17.79], [-3.42, 6.47, 18.43], [-0.64, 7.9, 18.9], [-5.98, 10.62, 7.57], [-9.55, 8.51, 8.11], [1.19, 2.13, 8.85], [-7.16, 8.51, 9.25], [3.58, 2.13, 10.18], [-0.0, 0.0, 10.86], [1.19, 2.13, 11.42], [-7.17, 8.51, 12.15], [-5.97, 10.64, 12.88], [7.17, 4.25, 13.5], [1.2, 2.12, 14.23], [-7.16, 8.51, 14.97], [3.58, 2.13, 15.46], [0.01, 0.02, 16.15], [-3.61, 10.73, 16.94], [-7.2, 8.47, 17.77], [3.57, 2.15, 18.1], [7.08, 4.23, 18.6], [-1.2, 2.12, 7.57], [2.39, 4.25, 8.11], [3.58, 6.38, 8.85], [4.78, 4.25, 9.25], [-1.2, 2.13, 10.18], [2.39, 4.26, 10.86], [3.58, 6.38, 11.42], [4.78, 4.26, 12.15], [-1.19, 2.13, 12.88], [2.39, 4.25, 13.5], [3.58, 6.39, 14.22], [4.78, 4.27, 14.94], [-1.19, 2.13, 15.54], [2.39, 4.26, 16.24], [1.16, 2.11, 17.22], [4.77, 4.29, 17.55], [-1.2, 2.13, 18.44], [2.52, 4.35, 18.87], [-1.61, 11.45, 30.16], [-2.41, 8.62, 30.83], [-2.4, 8.64, 27.7], [-1.6, 11.48, 27.26], [-1.61, 11.63, 24.36], [-2.34, 8.78, 24.45], [-2.35, 8.6, 21.24], [-1.5, 11.47, 21.39], [-5.19, 9.33, 30.16], [-5.99, 6.49, 30.83], [-5.98, 6.52, 27.7], [-5.18, 9.35, 27.26], [-5.21, 9.16, 24.46], [-6.06, 6.36, 24.52], [-5.98, 6.64, 20.19], [-5.36, 9.18, 21.63], [-1.21, 2.24, 30.16], [5.16, 3.66, 30.83], [5.17, 3.68, 27.7], [-1.2, 2.26, 27.26], [-1.22, 2.06, 24.28], [5.08, 3.53, 24.32], [5.11, 3.42, 20.59], [-1.26, 2.17, 21.24], [2.37, 4.36, 30.16], [1.57, 1.53, 30.83], [1.58, 1.55, 27.7], [2.38, 4.39, 27.26], [2.36, 4.56, 24.46], [1.63, 1.68, 24.4], [1.57, 1.6, 20.48], [2.34, 4.33, 21.63], [-3.2, 5.78, 30.16], [3.17, 7.2, 30.83], [3.18, 7.23, 27.7], [-3.19, 5.81, 27.26], [-3.2, 5.98, 24.29], [3.25, 7.36, 24.38], [3.11, 7.12, 20.48], [-3.33, 5.8, 21.29], [0.38, 7.91, 30.16], [-0.42, 5.08, 30.83], [-0.41, 5.1, 27.7], [0.39, 7.94, 27.26], [0.36, 7.72, 24.42], [-0.51, 4.92, 24.3], [-0.39, 5.29, 20.58], [0.6, 8.2, 21.62]], "relaxed_positions_A": [[-1.2, 10.62, 7.57], [-4.77, 8.51, 8.11], [-3.58, 10.64, 8.85], [-2.39, 8.51, 9.25], [-1.2, 10.64, 10.18], [-4.78, 8.51, 10.86], [-3.59, 10.63, 11.42], [-2.39, 8.51, 12.15], [-1.19, 10.64, 12.88], [-4.78, 8.51, 13.5], [-3.58, 10.64, 14.23], [-2.39, 8.51, 14.87], [-1.18, 10.62, 15.57], [-4.79, 8.52, 16.36], [-5.97, 6.38, 17.13], [-2.39, 8.5, 17.29], [-1.38, 10.52, 18.41], [-4.07, 9.16, 19.0], [1.18, 6.37, 7.57], [-2.38, 4.25, 8.11], [-1.19, 6.38, 8.85], [0.0, 4.25, 9.25], [1.19, 6.38, 10.18], [-2.39, 4.26, 10.86], [-1.2, 6.38, 11.42], [0.0, 4.26, 12.15], [1.19, 6.38, 12.88], [-2.39, 4.25, 13.5], [-1.2, 6.38, 14.24], [-0.01, 4.25, 14.97], [1.19, 6.38, 15.5], [-2.41, 4.25, 16.18], [3.64, 6.41, 17.19], [0.03, 4.21, 17.7], [1.22, 6.35, 18.14], [-2.31, 4.28, 18.68], [-3.59, 6.37, 7.57], [0.01, 8.51, 8.11], [-5.97, 6.38, 8.85], [-4.78, 4.25, 9.25], [-3.59, 6.38, 10.18], [-0.0, 8.51, 10.86], [-5.98, 6.38, 11.42], [-4.78, 4.26, 12.15], [-3.58, 6.38, 12.88], [0.0, 8.51, 13.5], [-5.97, 6.38, 14.3], [-4.78, 4.26, 14.96], [-3.6, 6.4, 15.58], [0.01, 8.49, 16.36], [-1.16, 6.28, 17.02], [-4.72, 4.3, 17.81], [-3.4, 6.5, 18.43], [-0.68, 7.87, 19.0], [-5.98, 10.62, 7.57], [-9.55, 8.51, 8.11], [1.19, 2.13, 8.85], [-7.16, 8.51, 9.25], [3.58, 2.13, 10.18], [-0.0, 0.0, 10.86], [1.19, 2.13, 11.42], [-7.17, 8.51, 12.15], [-5.97, 10.64, 12.88], [7.17, 4.25, 13.5], [1.2, 2.12, 14.27], [-7.16, 8.5, 14.97], [3.58, 2.13, 15.5], [0.02, 0.0, 16.18], [-3.62, 10.73, 17.0], [-7.22, 8.47, 17.81], [3.57, 2.16, 18.14], [7.08, 4.22, 18.68], [-1.2, 2.12, 7.57], [2.39, 4.25, 8.11], [3.58, 6.38, 8.85], [4.78, 4.25, 9.25], [-1.2, 2.13, 10.18], [2.39, 4.26, 10.86], [3.58, 6.38, 11.42], [4.78, 4.26, 12.15], [-1.19, 2.13, 12.88], [2.39, 4.25, 13.5], [3.58, 6.39, 14.27], [4.78, 4.26, 14.96], [-1.19, 2.13, 15.61], [2.39, 4.26, 16.29], [1.14, 2.1, 17.19], [4.76, 4.3, 17.68], [-1.19, 2.13, 18.46], [2.42, 4.27, 18.97], [-1.61, 11.33, 30.33], [-2.41, 8.49, 31.0], [-2.4, 8.52, 27.87], [-1.61, 11.35, 27.44], [-1.63, 11.29, 24.5], [-2.4, 8.53, 24.63], [-2.39, 8.53, 21.49], [-1.46, 11.41, 21.56], [-5.2, 9.2, 30.33], [-5.99, 6.37, 31.0], [-5.98, 6.39, 27.87], [-5.19, 9.23, 27.44], [-5.14, 9.25, 24.58], [-5.98, 6.4, 24.74], [-5.98, 6.42, 20.12], [-5.39, 8.98, 21.76], [-1.22, 2.11, 30.33], [5.15, 3.53, 31.0], [5.16, 3.55, 27.87], [-1.21, 2.14, 27.44], [-1.21, 2.14, 24.43], [5.17, 3.58, 24.58], [5.12, 3.32, 20.63], [-1.2, 2.14, 21.37], [2.37, 4.24, 30.33], [1.57, 1.4, 31.0], [1.58, 1.43, 27.87], [2.38, 4.26, 27.44], [2.38, 4.28, 24.63], [1.58, 1.41, 24.66], [1.67, 1.52, 20.54], [2.38, 4.26, 21.8], [-3.21, 5.66, 30.33], [3.16, 7.07, 31.0], [3.17, 7.1, 27.87], [-3.2, 5.68, 27.44], [-3.16, 5.76, 24.49], [3.18, 7.14, 24.66], [3.1, 7.01, 20.55], [-3.33, 5.65, 21.53], [0.38, 7.78, 30.33], [-0.42, 4.95, 31.0], [-0.41, 4.97, 27.87], [0.38, 7.81, 27.44], [0.33, 7.79, 24.58], [-0.41, 4.96, 24.56], [-0.35, 5.21, 20.64], [0.61, 8.08, 21.75]], "largest_force_eV_per_A": 0.056}, "notes_on_the_results": {"warnings": ["The joined cell has rearranged, moving an atom of Th in ThSe by 1.4 Å, and another search could end elsewhere."]}, "run_times": ["structure search with the learned potential PET-MAD and D3 (138 atoms): 206 s on 16 vCPUs (Intel Xeon).", "r²SCAN+rVV10 relaxation of a slab in our DFT code, 3 runs (48 to 138 atoms): 49 to 764 s each on 16 vCPUs (Intel Xeon).", "r²SCAN+rVV10 single point of a slab in our DFT code, 3 runs (48 to 138 atoms): 59 to 646 s each on 16 vCPUs (Intel Xeon)."]}